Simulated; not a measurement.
{"film": "amorphous In–Ga oxide (In:Ga = 1:5)", "defect": "an oxygen vacancy", "method": "Plane-wave PAW DFT in VASP 6.6.1, with the potentials In_d, Ga_d_GW, Zn, O and H, at 450 eV, in a periodic amorphous cell of about 72 metal atoms, made self-consistent at the one k-point (¼, ¼, ¼). Each run begins with a rough one in PBEsol, which in a charged cell gives a BRMIX warning, as it starts from neutral atoms. Every run is a single point at a structure that r²SCAN relaxed in our DFT code, in a cell that a learned potential had quenched. A defect's structure is a minimum from a search about one site. It needn't be the lowest there, nor its charge the stable one. The cell has one defect for about 100 O, and a uniform background cancels any charge. Its O are matched to the perfect film's by the least movement, which also names any vacant site, and a distance from the defect is from the nearest of that site and its H. The O K edge is the absorption of X-rays by one O's 1s electron, in the dipole approximation, as the mean of three polarisations. The cell is made self-consistent, without spin, with a whole 1s electron or half of one taken from that O and from the cell, in the meta-GGA r²SCAN or LAK. With that density held, the empty levels are found at four special k-points. A line's energy is its level, plus the cost in total energy of the whole hole in the same functional, plus one constant for each method, which puts crystalline ZnO's highest peak at 537.6 eV, the median of seven published spectra, which span 1.1 eV. Lines are Gaussians, 1 eV wide at half height, and there are no vibrations or excitations of a second electron. Everything is for 528 to 548 eV. The edge is where the cross-section first reaches 0.25 Mb, the mean energy is weighted by it, and a peak is a maximum that stands out by 3% of the highest. An initial-state shift is the depth of r²SCAN's 1s level with no hole, less the mean in the perfect cell. For that, the levels of the half of the atoms that lie furthest from the defect are aligned with the perfect cell's. The O is the hydroxyl's, or at a vacancy the one within 4 Å whose level the vacancy changes most, up or down. It's compared with the O at the same site of the perfect film. A film's spectrum would be the mean over all its O. The initial-state shifts aren't corrected for the charged defect's periodic images or background. In, Ga and Zn count as bonded to O within 2.65, 2.35 and 2.5 Å, and to H within 2.45, 2.2 and 2.25, and H to O within 1.3.", "film's_making": "The film is modelled by 8 cubic, periodic and stoichiometric cells of 180 atoms, with no surface and no hydrogen of their own. A learned potential cooled each from a melt, at 10 K/ps from 1,900 to 700 K, at no pressure. r²SCAN relaxed the cells to zero pressure, though a cube keeps a shear stress of about 1 GPa, and aged them: it put a vacancy (neutral, and +2) or a proton at each O, or a hydride beside each metal atom, relaxed, undid that and relaxed again, and kept any form that was over 0.04 eV lower with no O–O or metal–metal bond. A wider search can still find lower ones. A sputtered or ALD film isn't made so, and its structure may differ.", "known_errors": "At three sites in r²SCAN with a whole hole, a 3×3×3 mesh in place of the four k-points changed the cross-section by 1% on average, and moved the edge and peaks by at most 0.1 eV, though a faint peak can come or go. No larger cell was tried, and no second code has repeated a spectrum.", "lab_check": "Six measured peaks of crystalline β-Ga₂O₃, In₂O₃ and Mg(OH)₂ were compared with our nearest ones. On the scale that we had fixed beforehand, from the highest peaks of ZnO and MgO, r²SCAN's with a whole hole were 1.0 eV off on average, or 30% of the peaks' spacing, which misses our bar of 15%. That matched different peaks of MgO, so after seeing the spectra we set the scale here on ZnO alone. On it the miss is 0.5 eV (15%) with a whole hole in either functional, which is no fresh test. Half a hole does as well on the oxides, but gives no separate first peak in the hydroxide. The heights weren't checked, and we found no measured spectrum of a film like these or of a defect.", "series": "O K edges: oxygen vacancies in amorphous In–Ga oxide (In:Ga = 1:5)", "cell": {"name": "cell 5, site 119", "atoms_with_no_defect": "In12 Ga60 O108", "side_Å": 12.96, "film's_density_g/cm³": 5.5}, "charge": "+2", "metals_about_the_vacant_site_in_the_perfect_film": "InGa2", "atoms_within_4_Å_of_the_defect_or_described_below,_by_their_numbers_in_this_cell,_xyz_in_Å": "the vacant site: 0.00 0.00 0.00; Ga 51: -0.91 1.66 -0.82; O 137: -2.18 0.21 -0.50; In 6: -1.66 -0.91 1.29; O 130: 0.73 2.33 -1.12; O 107: -1.04 0.81 2.55; O 158: -0.06 -1.68 2.37; O 113: 1.67 0.62 2.38; Ga 69: 2.76 -0.32 1.27; O 94: 3.02 0.38 -0.46; O 117: 0.98 0.06 -2.99; O 122: -1.76 2.65 0.53; O 109: -2.17 -2.63 0.11; Ga 28: 0.30 -0.18 3.52; In 8: 2.49 1.62 -2.03; O 161: 3.06 -1.94 0.53; Ga 61: -1.07 2.66 2.29; O 128: -1.09 -2.41 -2.57; Ga 65: -0.40 -0.98 -3.55; O 172: -1.65 2.44 -2.31; In 11: -2.89 -1.74 -1.66", "O": "atom 137", "is": "the most changed O within 4 Å", "neighbours_(and_how_many_O_each_metal_has)": "Ga at 1.96 Å (4 O), Ga at 1.97 Å (4 O), In at 2.18 Å (5 O), In at 2.38 Å (6 O)", "from_the_defect_Å": 2.25, "in_the_perfect_film": "Ga at 1.81 Å (4 O), In at 2.15 Å (6 O), In at 2.15 Å (6 O)", "moved_from_there_Å": 0.45, "initial-state_shift_in_r²SCAN_eV": 1.49, "of_which_the_change_from_the_perfect_film_eV": 1.59, "absorption_in_the_perfect_film": {"cross-section_in_Mb_at_every_0.5_eV_from_528_eV": {"r²SCAN, whole hole": "0.00 0.00 0.00 0.00 0.00 0.00 0.01 0.04 0.14 0.38 0.82 1.22 1.14 0.83 0.74 0.79 0.76 0.76 0.69 0.58 0.59 0.67 0.77 0.84 0.84 0.66 0.48 0.41 0.38 0.36 0.34 0.32 0.30 0.29 0.25 0.25 0.28 0.28 0.27 0.30 0.35", "r²SCAN, half a hole": "0.00 0.00 0.00 0.00 0.00 0.01 0.03 0.08 0.18 0.36 0.67 0.97 0.98 0.91 0.94 0.95 0.95 0.89 0.77 0.71 0.71 0.76 0.88 1.09 1.12 0.88 0.69 0.56 0.50 0.47 0.45 0.41 0.37 0.32 0.31 0.32 0.32 0.29 0.30 0.34 0.36", "LAK, whole hole": "0.00 0.00 0.00 0.00 0.00 0.00 0.01 0.05 0.16 0.41 0.81 1.14 1.06 0.86 0.85 0.81 0.70 0.70 0.63 0.55 0.58 0.65 0.74 0.81 0.80 0.63 0.46 0.40 0.37 0.36 0.34 0.32 0.31 0.28 0.25 0.25 0.27 0.27 0.27 0.30 0.34"}, "peaks_in_eV_(and_Mb)": {"r²SCAN, whole hole": "533.6 (1.26), 535.5 (0.79), 539.7 (0.86)", "r²SCAN, half a hole": "533.7 (1.01), 535.9 (0.95), 539.8 (1.15)", "LAK, whole hole": "533.6 (1.16), 539.7 (0.82)"}, "edge_eV": {"r²SCAN, whole hole": 532.28, "r²SCAN, half a hole": 532.23, "LAK, whole hole": 532.23}, "mean_energy_eV": {"r²SCAN, whole hole": 538.33, "r²SCAN, half a hole": 538.65, "LAK, whole hole": 538.32}}, "absorption_with_the_defect": {"cross-section_in_Mb_at_every_0.5_eV_from_528_eV": {"r²SCAN, whole hole": "0.00 0.00 0.00 0.00 0.00 0.00 0.00 0.05 0.13 0.19 0.56 1.52 2.08 1.53 0.80 0.46 0.46 0.62 0.72 0.70 0.63 0.57 0.50 0.45 0.47 0.53 0.53 0.47 0.40 0.38 0.41 0.41 0.42 0.42 0.43 0.41 0.37 0.33 0.30 0.28 0.29", "r²SCAN, half a hole": "0.00 0.00 0.00 0.00 0.00 0.00 0.01 0.04 0.12 0.23 0.52 1.12 1.74 1.82 1.30 0.83 0.73 0.80 0.84 0.80 0.78 0.75 0.63 0.57 0.64 0.69 0.64 0.53 0.47 0.49 0.49 0.49 0.50 0.51 0.51 0.49 0.44 0.39 0.35 0.32 0.31", "LAK, whole hole": "0.00 0.00 0.00 0.00 0.00 0.00 0.02 0.10 0.17 0.21 0.69 1.60 1.88 1.30 0.72 0.50 0.53 0.64 0.66 0.63 0.58 0.55 0.49 0.44 0.46 0.51 0.51 0.46 0.39 0.36 0.39 0.41 0.41 0.42 0.43 0.40 0.35 0.32 0.29 0.28 0.29"}, "peaks_in_eV_(and_Mb)": {"r²SCAN, whole hole": "534.0 (2.08), 537.1 (0.72), 540.7 (0.54)", "r²SCAN, half a hole": "534.3 (1.88), 536.9 (0.84), 540.5 (0.69)", "LAK, whole hole": "533.9 (1.92), 536.8 (0.66), 540.7 (0.52), 544.8 (0.43)"}, "edge_eV": {"r²SCAN, whole hole": 532.68, "r²SCAN, half a hole": 532.56, "LAK, whole hole": 532.59}, "mean_energy_eV": {"r²SCAN, whole hole": 538.35, "r²SCAN, half a hole": 538.6, "LAK, whole hole": 538.32}}, "change_from_the_perfect_film_eV": {"edge": {"r²SCAN, whole hole": 0.4, "r²SCAN, half a hole": 0.33, "LAK, whole hole": 0.36}, "mean energy": {"r²SCAN, whole hole": 0.02, "r²SCAN, half a hole": -0.06, "LAK, whole hole": -0.01}}, "run_times": ["r²SCAN ground state, with core levels and field gradients, in VASP, 2 runs (179 to 180 atoms): 542 to 736 s each on 16 vCPUs (AMD EPYC, Intel Xeon).", "r²SCAN single point with a core hole, and its absorption at that density, in VASP, 2 runs (179 to 180 atoms): 2,469 to 3,217 s each on 16 vCPUs (AMD EPYC, Intel Xeon).", "r²SCAN single point with half a core hole, and its absorption at that density, in VASP, 2 runs (179 to 180 atoms): 1,663 to 2,504 s each on 16 vCPUs (AMD EPYC, Intel Xeon).", "LAK single point with a core hole, and its absorption at that density, in VASP, 2 runs (179 to 180 atoms): 2,111 to 2,781 s each on 16 vCPUs (Intel Xeon).", "LAK ground state, with core levels and field gradients, in VASP, 2 runs (179 to 180 atoms): 806 to 842 s each on 16 vCPUs (AMD EPYC, Intel Xeon)."]}